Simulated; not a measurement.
{"formula": "Sn6As2Se3S", "space_group": "C2/m", "property": "electric field gradients and quadrupole couplings", "method": {"name": "r²SCAN+rVV10", "program": "dft", "known_error": "In our tests on 74 crystals, 83 quadrupole couplings of various elements lay typically 10% from the measured ones, and within 25% four times in five, though small ones can be far off."}, "notes": ["Spin–orbit coupling is left out, which can move the gradients at and beside Sn. In our tests it moved some heavy elements' by next to nothing, and Bi's in Bi₂Se₃ by over half."], "caution": "Some of these results are doubtful; see the notes after them.", "values": {"sites": null}, "structure": {"cell": {"a": 18.163, "b": 4.114, "c": 8.286, "beta": 103.9}, "sites": [["Sn", "4i", 0.1662, 0, 0.5911], ["Sn", "4i", 0.1708, 0, 0.0744], ["Sn", "4i", 0.4969, 0, 0.2549], ["As", "4i", 0.3347, 0, 0.167], ["Se", "2a", 0, 0, 0], ["Se", "4i", 0.3309, 0, 0.665], ["S", "2c", 0, 0, 0.5]], "relaxed_in": "r²SCAN+rVV10", "starting_structure": "a calculated one from the Alexandria database"}, "ground_state": {"method": "r²SCAN+rVV10", "program": "dft", "energy_above_hull_meV_per_atom": 66, "magnetic_order": "none"}, "notes_on_the_results": {"notes": ["The gradients are for atoms at rest. Vzz is the tensor's principal value of largest size, in 10²¹ V/m², and η its asymmetry. C_Q is the size of eQVzz/h, for ⁷⁵As, which has spin 3/2 and Q = +311 mb (Stone, IAEA, INDC(NDS)-0833, 2021). A site's number counts its element's sites in the structure's order. None is given as a value, since a gradient at As didn't settle.", "The gradient at As didn't settle, since its Vzz of about +1.92 changes by 0.61 on a coarser mesh of k-points.", "Vzz at other sites: Sn1 +7.65, Sn2 +2.53, Sn3 −8.45, Se1 +1.83 (with η = 0.96, so of unsure sign), Se2 −2.70, S −0.74.", "At another element's site that isn't called unsure, a coarser mesh of k-points may change the gradient by up to a quarter, or by 0.04 × 10²¹ V/m² where it is small."]}, "run_times": {"this_property": ["r²SCAN+rVV10 single point with electric field gradients, 2 runs (12 atoms): 20 s (288 k-points) and 40 s (756 k-points) on 16 vCPUs (AMD EPYC)."]}}